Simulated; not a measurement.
{"formula": "Ba3Se2Br2", "space_group": "C2/m", "property": "spin–orbit splittings at the band edges", "method": {"name": "r²SCAN with spin–orbit coupling", "program": "dft", "known_error": "In our tests on 11 semiconductors with no atom heavier than tellurium, r²SCAN's split-off energies were typically 5% under the measured ones (in Carrier and Wei, arXiv:cond-mat/0403409), while its gaps are usually too narrow, and its spin splittings have had only one test against measurement (Sakano et al., arXiv:1205.3005)."}, "notes": ["The bands, and so the gap, were made self-consistent with spin–orbit coupling, with no atom moved.", "The crystal has an inversion, which with time reversal keeps every level twofold, so no band's spins are split.", "Coordinates of k are in the reciprocal axes of the conventional cell.", "The remaining notes are on the crystal's structure and ground state.", "The gap in r²SCAN+rVV10 is typically 20 to 30% too narrow, by our tests."], "values": {"r²SCAN_gap_without_the_coupling_eV": 2.98, "r²SCAN_gap_with_the_coupling_eV": 2.89, "valence_top_at": "zone-boundary point k = (0, 0, 0.5)", "conduction_bottom_at": "zone-boundary point k = (1, 0, 0)", "valence_spin_splitting_meV": 0, "valence_spin_splitting_coefficient_α_eV_Å": 0, "conduction_spin_splitting_meV": 0, "conduction_spin_splitting_coefficient_α_eV_Å": 0}, "structure": {"cell": {"a": 15.593, "b": 4.64, "c": 8.441, "beta": 104.73}, "sites": [["Ba", "2a", 0, 0, 0], ["Ba", "4i", 0.2236, 0, 0.7554], ["Se", "4i", 0.3749, 0, 0.0966], ["Br", "4i", 0.1497, 0, 0.3536]], "relaxed_in": "r²SCAN+rVV10", "starting_structure": "a guess, made by putting other elements into a known structure and scaling its cell"}, "ground_state": {"method": "r²SCAN+rVV10", "program": "dft", "energy_above_hull_meV_per_atom": 108, "magnetic_order": "none"}, "notes_on_the_results": {"notes": ["Without the coupling, neither edge is a threefold level that lies clear of the other bands, so no split-off energy is given."]}, "run_times": {"this_property": ["r²SCAN single point, 2 runs (7 atoms): 9 s (36 k-points) and 14 s (128 k-points) on 4 vCPUs (Intel Xeon).", "r²SCAN single point with band energies, 2 runs (7 atoms, 36 k-points): 13 s (bands at 27 k-points) and 22 s (bands at 85 k-points) on 4 vCPUs (Intel Xeon).", "r²SCAN+SOC single point with band energies (7 atoms, 36 k-points, with a search for the band edges over many further k-points): 17 s on 16 vCPUs (Intel Xeon).", "Together these used 8.4 vCPU-minutes."]}}